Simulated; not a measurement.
{"formula": "Pd5RhSe12", "space_group": "C2/m", "property": "orbital make-up of the electronic states", "method": {"name": "r²SCAN+rVV10, with Löwdin's projections of the states", "program": "our DFT code", "known_error": "In our tests on 61 crystals, our DFT code and VASP agreed within 0.05 eV on a centre and 1 point on a share nine times in ten, but another choice of orbitals often changes a share by 10 to 60% of itself, and typically moves a centre by 0.1 eV, or by 0.3 for an early metal's d and 0.7 for a metal's p."}, "notes": ["Our DFT code projects the states on free atoms' orbitals, made orthogonal by Löwdin's method, and our own script averages over energy, so counts and shares are approximate.", "A shell's centre is the mean energy of the middle 80% of its filled states, over all its element's atoms, and its marks are the means around their 10% and 90% points. Its count includes its share of the bonds, so a formally empty shell has one too.", "Energies are from the Fermi level, and states are counted down to −12 eV, or −17 for Se 4p. A shell may have gaps between its marks, so its centre is a mean and needn't be a level. Weight in a distant band can pull a mark far out, and the centre too.", "Densities of states are of both spins, and are converged to about 5%, except beside narrow peaks and in dips. Those at the Fermi level are averaged over about 0.1 eV, so beside a steep edge they take in its tail.", "The rest of the states lies in shells that aren't named, such as most elements' outer s, or in no orbital, as between the atoms. Most metals' empty p shells aren't projected on, so their neighbours' counts and shares take in part of that weight.", "These states are calculated without spin–orbit coupling, which would split Se 4p."], "structure": {"cell": {"a": 6.426, "b": 11.129, "c": 10.65, "beta": 78.5}, "sites": [["Pd", "2a", 0, 0, 0], ["Pd", "4g", 0, 0.3333, 0], ["Pd", "4h", 0, 0.1666, 0.5], ["Rh", "2d", 0, 0.5, 0.5], ["Se", "4i", 0.2106, 0, 0.3759], ["Se", "4i", 0.3745, 0, 0.875], ["Se", "8j", 0.2063, 0.3348, 0.3759], ["Se", "8j", 0.1254, 0.1667, 0.125]], "relaxed_in": "r²SCAN+rVV10", "starting_structure": "a calculated one from the Alexandria database"}, "values": {"filled_shells": {"Pd 4d": {"electrons_per_atom": 8.7, "centre_eV": -4.04, "lower_mark_eV": -5.7, "upper_mark_eV": -2.1}, "Rh 4d": {"electrons_per_atom": 7.9, "centre_eV": -2.6, "lower_mark_eV": -5.0, "upper_mark_eV": -0.9}, "Se 4p": {"electrons_per_atom": 4.3, "centre_eV": -3.32, "lower_mark_eV": -5.8, "upper_mark_eV": -0.9}}, "states_at_the_fermi_level_per_eV_per_atom": 0.17, "mean_states_per_eV_per_atom_in_ranges_from_the_fermi_level": {"−1.5 to 0 eV": 0.57, "−0.3 to 0 eV": 0.22, "0 to 0.3 eV": 0.17, "0 to 1.5 eV": 0.56}, "shares_at_the_fermi_level_percent": {"Se 4p": 82, "Pd 4d": 9, "Rh 4d": 5, "the rest": 4}, "states_at_the_fermi_level_per_eV_per_atom_of_its_element": {"Pd 4d": 0.055, "Rh 4d": 0.16, "Se 4p": 0.2}}, "ground_state": {"method": "r²SCAN+rVV10", "program": "our DFT code", "energy_above_hull_meV_per_atom": 21, "magnetic_order": "none"}, "notes_on_the_results": {"notes": ["Within 1.5 eV of the Fermi level the density of states, per eV and atom and averaged over about 0.1 eV, is highest (1.01) at −1.15 eV. Within 1.5 eV of the Fermi level it is lowest (0.15) at +0.10 eV."]}, "run_times": {"this_property": ["Our DFT code, r²SCAN+rVV10 single point with density of states (18 atoms, 196 k-points, 1,008-point k-mesh for the density of states): 2.9 min on 16 vCPUs (Intel Xeon)."]}}